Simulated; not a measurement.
{"formula": "CeSb", "space_group": "Fm-3m", "property": "surface energy and work function", "of": {"face": "(1 0 0)", "termination": "CeSb, with CeSb at 3.23 Å beneath it as cut"}, "method": {"name": "r²SCAN+rVV10 on a slab", "program": "dft", "known_error": "In our r²SCAN tests on four faces of Fe and Ni, work functions were 0.25 to 1.0 eV too low, and Fe's mean surface energy matched measurement; other magnets' are untested."}, "notes": ["Its f electrons can settle in other orbitals than the crystal's, which isn't checked directly. In our tests that moved a metal's surface energy by about 0.1 J/m², and made an oxide's far too high.", "The surface stress is rough: in our test on one face of a metal, it went from 0.8 to 1.9 N/m with the mesh and the thickness.", "The moments are sizes, for each element's outermost atoms, however deep those lie. Each is within a sphere whose radius is about 0.4 of its atom's shortest bond, so a change in that bond at the face changes the value by that alone.", "The cut breaks 9.6 Ce–Sb (3.23 Å) bonds per nm², for the two new faces together.", "The slab is bare and stoichiometric. A learned potential (PET-OMat) chose its cut and starting positions, from which r²SCAN+rVV10 relaxed it. A reconstruction may have been missed, and no other thickness was tried.", "The values leave out spin–orbit coupling.", "The remaining notes are on the crystal's structure and ground state.", "r²SCAN leaves the 4f electron of trivalent Ce at the Fermi level, which can make an insulator a metal. A partly filled 4f shell has several states in r²SCAN, and a calculation can end in one that is up to 0.1 eV per atom above the lowest.", "r²SCAN+rVV10 can give a metal moments that are too large, or that the real one lacks, and can choose the wrong order."], "caution": "Some of these results are doubtful; see the notes after them.", "values": {"surface_energy_J_per_m2": 0.7, "work_function_eV": 3.77, "tensile_surface_stress_averaged_over_directions_N_per_m": 0.7, "outer_atoms_move_out_from_slab_middle_A": {"Sb": 0.04, "Ce": -0.08}, "moment_within_spheres_of_topmost_atoms_μB": {"Ce": 1.03}, "their_moment_within_spheres_in_the_crystal_μB": {"Ce": 1.02}}, "structure": {"cell": {"a": 6.451}, "sites": [["Ce", "4a", 0, 0, 0], ["Sb", "4b", 0.5, 0.5, 0.5]], "relaxed_in": "r²SCAN+rVV10", "starting_structure": "a calculated one from the Materials Project", "slab": {"atoms": 16, "thickness_A": 12.9, "surface_cell": {"a": 4.56, "b": 9.12, "gamma": 90.0}}}, "ground_state": {"method": "r²SCAN+rVV10", "program": "dft", "energy_above_hull_meV_per_atom": 0, "magnetic_order": "antiferromagnetic", "kind_of_order_is_decided_in_this_method": false}, "notes_on_the_results": {"notes": ["Those differ slightly, which adds to the error of any difference between the runs, and can by itself fail a check.", "The slab was started in the crystal's magnetic order, and no other was tried, but the spins of some Ce atoms near a face turned over.", "The remaining notes are on the crystal's structure and ground state.", "The magnetic order is undecided, since the lowest states are too close to rank with confidence."]}, "run_times": {"this_property": ["The learned potential PET-OMat, first guess at the structure, which DFT may not use (4 atoms): 6 s on 4 vCPUs (AMD EPYC).", "The learned potential PET-OMat, screening and relaxations of candidate slabs, 3 runs (at most 96 atoms): from 18 s (1 face) to 66 s (8 faces) on 16 vCPUs, summing to 1.7 min.", "r²SCAN+rVV10 relaxation in a fixed cell, with its SCF unconverged, 2 runs (16 atoms, spin-polarised, cell with vacuum): 9.7 min (32 k-points) and 19 min (40 k-points) on 16 vCPUs (Intel Xeon).", "r²SCAN+rVV10 relaxation in a fixed cell, 2 runs (16 atoms, spin-polarised, cell with vacuum): 20 min (32 k-points, 4 steps) and 28 min (40 k-points, 5 steps) on 32 vCPUs (AMD EPYC).", "r²SCAN+rVV10 relaxation in a fixed cell, 2 runs (spin-polarised, cell with vacuum, 4 steps): 7.1 min (16 atoms, 40 k-points) and 22 min (20 atoms, 25 k-points) on 16 vCPUs.", "r²SCAN+rVV10 single point, 4 runs (spin-polarised, cell with vacuum): from 14 min (16 atoms, 72 k-points) to 50 min (16 atoms, 84 k-points) on 32 vCPUs, summing to 2.2 h.", "r²SCAN+rVV10 single point, 3 runs (spin-polarised): from 41 s (4 atoms, 1,421 k-points) to 72 s (8 atoms, 756 k-points) on 16 vCPUs (Intel Xeon), summing to 2.6 min.", "r²SCAN+rVV10 single point, with its SCF unconverged, 3 runs (spin-polarised, cell with vacuum): from 14 min to 26 min (both of those: 16 atoms, 84 k-points) on 16 vCPUs, summing to 61 min.", "Together these used 130 vCPU-hours.", "These runs were for 4 cuts of its faces together."]}}